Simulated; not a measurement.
{"material": "amorphous SiO₂/largely crystalline HfO₂ with an oxide layer of 75% Al and 25% Ac", "family": "dipole layers between amorphous silica and largely crystalline hafnia", "design": {"dopant": "Ac", "codopant": "Al", "share": 75}, "added_cations_1e14_per_cm2": {"Ac": 1.81, "Al": 5.44}, "method": "Learned potentials made this structure. NEP89 quenched the two films, and PET-MAD relaxed them, and then, with every mass set to 25 u, melted the middle of the stack at 5000 K, held it at 3200 K for 4.5 ps, cooled it to 1400 K in 9 ps and then to 100 K, and relaxed it. r²SCAN at 500 eV (PAW, Γ point, dipole correction) then relaxed it for up to 12 steps, towards 0.12 eV/Å. Atoms tagged 0 stayed where the potentials put them, and those tagged 2 moved as one body. The undoped stacks' and crystalline oxides' values were calculated beforehand in the DFT code, with the same PAW files. A threshold shift is the vacuum step of a blank, which is the same stack with a layer of HfO₂, less this stack's.", "check_against_measurements": "This method missed its check: for six elements, differences between mean shifts were 0.32 V off, where 0.25 was allowed and predicting no change gives 0.44. That supports a large change's direction, and not its size. The other quantities are unchecked. No measured shift was compared for Ac. Measured with Al alone, in other stacks: +40 mV for each 10¹⁴/cm² (Suarez-Segovia et al., IEEE Electron Device Letters), and +0.12 V for 0.56 nm of its oxide (Zheng et al., IEEE Transactions on Electron Devices, 2022).", "limits": "There is no silicon channel, gate metal or fixed charge, and the layer was put at the interface by hand. The potentials have no explicit long-range electrostatics. PET-MAD's energies favour large dipoles more than r²SCAN's do, so it probably exaggerates differences between layers. The slab's free faces can set its gap. The melt's height is fixed by an assumed volume for each oxide, which the added thickness mostly repeats.", "note": "This is one small glass. Its step scatters from glass to glass by 0.6 to 1.2 V, depending on the layer, so only the mean of many is a prediction. A state's shares are as the DFT code divides it among the atoms, and another division would give other shares.", "zero_of_the_shifts": "The blank only adds HfO₂ to HfO₂, which should shift nothing, yet its vacuum step lies 0.26 ± 0.05 V from that of the stack with no layer, for an unknown cause. So the zero of these shifts is unsure by about that much, and those from the blank were mostly more negative than the measured ones. This layer's mean shift is negative from the blank and positive from the stack with no layer, so the calculation doesn't show which way it moves a threshold.", "threshold_shift_of_all_cells_V": {"mean": -0.082, "standard_error": 0.082, "cells": 128, "mean_from_the_stack_with_no_layer": 0.183}, "r2SCAN": {"vacuum_step_hafnia_less_silica_eV": -2.701, "slab_gap_eV": 3.442, "highest_filled_state_shares": {"O": 0.95, "Si": 0.05, "Hf": 0.0, "Ac": 0.0, "Al": 0.0}, "lowest_empty_state_shares": {"O": 0.42, "Si": 0.0, "Hf": 0.57, "Ac": 0.0, "Al": 0.0}, "threshold_shift_V": 1.531, "largest_force_left_eV_per_angstrom": 0.055, "dopants": {"Ac": {"effective_coordination_number": 5.33, "oxygen_bond_angstrom": 2.546, "share_of_its_oxygens_on_Si": 0.25, "share_of_its_oxygens_on_Hf": 0.75}, "Al": {"effective_coordination_number": 4.16, "oxygen_bond_angstrom": 1.8, "share_of_its_oxygens_on_Si": 0.35, "share_of_its_oxygens_on_Hf": 0.65}}, "Si_O_Si_bridges": 43, "oxygens_on_one_Si": 11, "O_O_bonds": 0}, "structure_from_the_learned_potentials": {"cell_angstrom": [10.5, 10.5, 29.0], "elements": "O O O O O Si Si O O O O O O O Si O O Si O O O Si Si Si Si O O Si O O O Si O Si O O O O O O O Si O O O Si O Si O O Si Si O O Si O Si O O Si Si O O O Si O Si O O Si O Si Hf Hf Hf Hf Hf O O O O Hf O O Hf O Hf Hf Hf O O O O Hf O Hf O O O O O O O O O O O O O O O Hf Hf O Hf O Hf O O O Hf O Hf O O O O Hf O Hf O Hf Hf Hf O O O O O O O O O Hf Ac O O Al O Ac O Al Al O Al O O O O O Al O Al O", "tags": "11101111001111100001111010001011000001101101100001000001001011000110000121212121212221212211122211122221221121121221221211112211111121221221221111111111111111111111", "positions_angstrom": [[6.464, 8.748, 13.592], [2.45, 7.534, 10.367], [2.349, 4.91, 10.135], [6.349, 4.383, 5.843], [6.982, 8.93, 9.418], [7.353, 9.174, 14.916], [2.956, 6.153, 11.059], [7.125, 7.912, 15.945], [3.03, 7.819, 6.196], [0.044, 4.913, 8.574], [10.395, 0.21, 10.111], [8.946, 3.802, 12.568], [8.384, 9.703, 11.784], [7.035, 4.91, 11.354], [5.03, 9.444, 13.317], [4.617, 9.996, 6.364], [5.6, 1.878, 5.85], [1.66, 4.864, 8.63], [2.139, 3.711, 7.598], [2.201, 6.294, 12.492], [7.153, 7.389, 11.416], [7.745, 3.454, 11.041], [2.47, 8.848, 9.455], [7.954, 4.515, 6.108], [6.214, 6.173, 10.812], [3.749, 8.804, 8.545], [10.024, 2.492, 7.529], [2.183, 3.877, 5.977], [6.879, 3.011, 9.662], [4.959, 3.397, 7.923], [3.808, 8.756, 12.457], [3.076, 1.87, 13.828], [3.728, 3.622, 5.547], [8.817, 10.15, 6.244], [9.662, 0.844, 5.512], [1.021, 2.878, 5.382], [1.15, 9.013, 8.542], [6.832, 2.431, 12.083], [6.311, 6.362, 9.212], [2.187, 6.271, 8.035], [1.59, 2.401, 14.126], [5.302, 1.894, 11.968], [5.723, 0.973, 8.322], [9.428, 8.329, 9.898], [2.661, 10.11, 10.489], [6.803, 7.678, 8.395], [1.872, 5.429, 5.568], [10.202, 9.527, 9.026], [5.679, 7.827, 7.226], [5.301, 0.372, 12.617], [5.149, 3.364, 6.295], [10.038, 2.383, 5.901], [9.385, 9.998, 7.745], [8.171, 4.303, 7.723], [5.798, 0.552, 6.74], [4.703, 2.011, 10.453], [9.48, 3.697, 8.471], [8.848, 3.365, 5.362], [2.63, 0.427, 13.135], [4.233, 8.568, 7.03], [7.99, 8.603, 10.692], [9.156, 3.384, 10.072], [7.244, 10.468, 6.36], [8.555, 5.945, 5.591], [9.135, 7.288, 6.31], [4.13, 2.643, 12.868], [5.546, 2.385, 9.09], [8.223, 7.359, 7.669], [0.26, 7.228, 6.488], [1.817, 6.752, 6.524], [8.934, 8.699, 5.509], [2.549, 9.751, 12.041], [0.954, 1.291, 23.202], [2.397, 6.435, 18.127], [3.548, 3.042, 22.117], [5.309, 8.721, 19.591], [8.796, 6.541, 22.094], [8.908, 5.564, 15.241], [2.432, 4.79, 21.822], [8.942, 2.785, 19.976], [7.677, 4.792, 21.81], [0.217, 4.248, 16.001], [4.919, 3.046, 23.591], [7.361, 10.036, 23.627], [6.213, 1.29, 23.214], [4.771, 9.114, 17.664], [3.549, 6.543, 22.115], [2.378, 10.065, 18.458], [8.794, 10.041, 22.093], [2.105, 3.039, 23.638], [1.302, 8.142, 14.731], [0.369, 4.487, 13.986], [9.356, 4.2, 17.587], [6.214, 4.791, 23.211], [10.163, 3.041, 23.569], [0.958, 4.789, 23.204], [6.315, 3.496, 19.118], [3.632, 9.813, 20.016], [0.829, 6.171, 16.533], [4.958, 1.298, 21.632], [4.959, 8.292, 21.63], [7.362, 6.542, 23.625], [2.104, 6.542, 23.631], [9.22, 10.124, 19.966], [7.678, 8.291, 21.806], [10.205, 1.295, 21.612], [1.498, 2.953, 16.771], [0.85, 2.739, 19.654], [10.206, 8.295, 21.614], [9.567, 2.594, 15.227], [3.624, 6.601, 19.88], [6.215, 8.289, 23.209], [5.024, 4.966, 19.506], [7.362, 3.042, 23.627], [0.957, 8.292, 23.202], [9.279, 6.504, 19.858], [3.547, 10.044, 22.114], [4.918, 10.044, 23.586], [8.991, 9.234, 14.842], [2.103, 10.042, 23.635], [4.855, 0.319, 16.383], [1.317, 4.999, 18.892], [9.969, 4.482, 19.485], [0.663, 0.432, 18.558], [10.164, 6.542, 23.568], [4.918, 6.543, 23.59], [6.018, 1.539, 17.462], [9.984, 8.355, 19.322], [6.028, 5.185, 16.33], [5.609, 6.971, 16.772], [5.971, 6.806, 18.757], [2.399, 3.114, 18.501], [8.795, 3.042, 22.094], [5.407, 1.67, 19.397], [2.43, 1.294, 21.819], [10.206, 4.79, 21.616], [6.29, 10.356, 19.697], [2.433, 8.295, 21.821], [4.956, 4.796, 21.631], [3.899, 3.13, 20.011], [10.162, 10.047, 23.568], [7.677, 1.291, 21.816], [2.416, 9.89, 16.471], [9.834, 7.355, 15.622], [0.314, 0.492, 15.32], [1.015, 9.127, 12.271], [1.498, 8.181, 18.823], [2.863, 8.468, 15.505], [4.606, 6.09, 11.199], [7.366, 3.346, 16.515], [6.662, 0.029, 15.479], [10.284, 2.83, 13.448], [10.143, 1.332, 19.809], [3.584, 1.294, 18.212], [9.98, 10.394, 11.755], [10.154, 1.109, 12.986], [3.886, 1.571, 15.208], [3.523, 7.119, 16.452], [4.323, 9.289, 14.838], [3.703, 4.77, 17.995], [9.381, 5.292, 13.477], [9.608, 8.23, 17.394], [1.041, 7.469, 13.036], [9.901, 6.956, 13.332]]}, "structure_after_r2SCAN": {"cell_angstrom": [10.5, 10.5, 29.0], "elements": "O O O O O Si Si O O O O O O O Si O O Si O O O Si Si Si Si O O Si O O O Si O Si O O O O O O O Si O O O Si O Si O O Si Si O O Si O Si O O Si Si O O O Si O Si O O Si O Si Hf Hf Hf Hf Hf O O O O Hf O O Hf O Hf Hf Hf O O O O Hf O Hf O O O O O O O O O O O O O O O Hf Hf O Hf O Hf O O O Hf O Hf O O O O Hf O Hf O Hf Hf Hf O O O O O O O O O Hf Ac O O Al O Ac O Al Al O Al O O O O O Al O Al O", "tags": "11101111001111100001111010001011000001101101100001000001001011000110000121212121212221212211122211122221221121121221221211112211111121221221221111111111111111111111", "positions_angstrom": [[6.378, 8.71, 13.509], [2.432, 7.536, 10.353], [2.348, 4.903, 10.132], [6.349, 4.383, 5.843], [6.976, 8.924, 9.422], [7.251, 9.123, 14.845], [2.941, 6.155, 11.047], [7.017, 7.834, 15.842], [3.03, 7.819, 6.196], [0.044, 4.913, 8.574], [10.369, 0.227, 10.087], [8.881, 3.764, 12.478], [8.342, 9.698, 11.772], [6.982, 4.879, 11.348], [4.949, 9.41, 13.254], [4.617, 9.996, 6.364], [5.6, 1.878, 5.85], [1.66, 4.864, 8.63], [2.139, 3.711, 7.598], [2.155, 6.294, 12.465], [7.169, 7.353, 11.402], [7.725, 3.43, 11.03], [2.467, 8.851, 9.444], [7.954, 4.515, 6.108], [6.197, 6.161, 10.8], [3.749, 8.804, 8.545], [10.024, 2.492, 7.529], [2.183, 3.877, 5.977], [6.864, 2.989, 9.659], [4.959, 3.397, 7.923], [3.726, 8.738, 12.4], [3.002, 1.868, 13.763], [3.728, 3.622, 5.547], [8.817, 10.15, 6.244], [9.662, 0.844, 5.512], [1.021, 2.878, 5.382], [1.15, 9.013, 8.542], [6.787, 2.394, 12.065], [6.297, 6.363, 9.206], [2.187, 6.271, 8.035], [1.527, 2.44, 14.002], [5.258, 1.872, 11.934], [5.723, 0.973, 8.322], [9.437, 8.327, 9.912], [2.626, 10.127, 10.465], [6.803, 7.678, 8.395], [1.872, 5.429, 5.568], [10.202, 9.527, 9.026], [5.679, 7.827, 7.226], [5.223, 0.349, 12.584], [5.149, 3.364, 6.295], [10.038, 2.383, 5.901], [9.385, 9.998, 7.745], [8.171, 4.303, 7.723], [5.798, 0.552, 6.74], [4.66, 2.011, 10.428], [9.48, 3.697, 8.471], [8.848, 3.365, 5.362], [2.548, 0.406, 13.113], [4.233, 8.568, 7.03], [7.984, 8.582, 10.686], [9.138, 3.362, 10.054], [7.244, 10.468, 6.36], [8.555, 5.945, 5.591], [9.135, 7.288, 6.31], [4.1, 2.629, 12.847], [5.529, 2.382, 9.08], [8.223, 7.359, 7.669], [0.26, 7.228, 6.488], [1.817, 6.752, 6.524], [8.934, 8.699, 5.509], [2.477, 9.744, 12.002], [0.809, 1.163, 23.094], [2.226, 6.315, 17.997], [3.404, 2.914, 22.009], [5.165, 8.616, 19.485], [8.652, 6.413, 21.985], [8.775, 5.519, 15.131], [2.287, 4.662, 21.713], [8.787, 2.646, 19.865], [7.532, 4.664, 21.701], [0.084, 4.174, 15.906], [4.774, 2.918, 23.482], [7.216, 9.908, 23.519], [6.068, 1.162, 23.105], [4.616, 9.027, 17.582], [3.404, 6.415, 22.006], [2.246, 9.938, 18.358], [8.65, 9.913, 21.984], [1.961, 2.911, 23.53], [1.184, 8.08, 14.658], [0.257, 4.491, 13.909], [9.206, 4.104, 17.472], [6.069, 4.663, 23.102], [10.019, 2.913, 23.46], [0.813, 4.661, 23.095], [6.16, 3.404, 19.034], [3.478, 9.688, 19.928], [0.694, 6.102, 16.453], [4.814, 1.17, 21.523], [4.814, 8.164, 21.522], [7.218, 6.414, 23.516], [1.959, 6.414, 23.522], [9.093, 10.004, 19.864], [7.533, 8.163, 21.698], [10.061, 1.167, 21.504], [1.314, 2.818, 16.684], [0.691, 2.636, 19.571], [10.062, 8.167, 21.506], [9.464, 2.566, 15.105], [3.46, 6.462, 19.789], [6.07, 8.161, 23.1], [4.859, 4.863, 19.368], [7.217, 2.914, 23.518], [0.813, 8.164, 23.093], [9.122, 6.381, 19.764], [3.402, 9.916, 22.005], [4.773, 9.916, 23.477], [8.887, 9.191, 14.786], [1.958, 9.914, 23.526], [4.703, 0.23, 16.309], [1.144, 4.88, 18.773], [9.805, 4.355, 19.359], [0.548, 0.328, 18.477], [10.02, 6.414, 23.46], [4.773, 6.415, 23.482], [5.869, 1.455, 17.381], [9.839, 8.227, 19.212], [5.849, 5.125, 16.275], [5.477, 6.917, 16.66], [5.804, 6.716, 18.658], [2.234, 2.996, 18.397], [8.65, 2.914, 21.986], [5.267, 1.576, 19.291], [2.286, 1.166, 21.71], [10.061, 4.662, 21.508], [6.143, 10.246, 19.605], [2.288, 8.167, 21.712], [4.812, 4.668, 21.522], [3.742, 3.019, 19.91], [10.017, 9.919, 23.459], [7.532, 1.163, 21.707], [2.323, 9.8, 16.378], [9.7, 7.295, 15.513], [0.268, 0.46, 15.21], [0.946, 9.115, 12.227], [1.346, 8.059, 18.726], [2.752, 8.38, 15.408], [4.589, 6.108, 11.203], [7.207, 3.252, 16.334], [6.536, -0.039, 15.42], [10.237, 2.822, 13.343], [9.999, 1.214, 19.703], [3.437, 1.18, 18.131], [9.932, 10.386, 11.708], [10.112, 1.106, 12.914], [3.762, 1.527, 15.162], [3.385, 7.034, 16.37], [4.233, 9.198, 14.772], [3.516, 4.637, 17.884], [9.262, 5.269, 13.373], [9.451, 8.128, 17.312], [0.944, 7.437, 12.955], [9.801, 6.925, 13.224]]}, "run_times": ["melt and quench of 2 cells with the learned potential PET-MAD, 64 runs (164 atoms): 2,962 to 7,570 s each on 4 vCPUs (AMD EPYC).", "r²SCAN relaxation, 128 runs (164 atoms): 256 to 1,338 s each on 16 vCPUs (AMD EPYC, Intel Xeon).", "HSE06 single point, 4 runs (164 atoms): 573 to 1,251 s each on 16 vCPUs (AMD EPYC, Intel Xeon)."]}